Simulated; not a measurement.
{"material": "amorphous Si₆₇C₂₅O₈ at 2.517 g/cm³", "family": "covalent amorphous films", "design": {"base": "Si", "second": "C", "second_percent": 25, "third": "O", "third_percent": 8, "fourth": null, "fourth_percent": 0, "packing": 102}, "nominal_atomic_percent": {"C": 25.0, "O": 8.0, "Si": 67.0}, "method": "One cell of this glass, which learned potentials quenched from the melt and DFT then relaxed. One cell's values scatter about the glass's. Springs hindered gas molecules from forming while it was hot, and O from bonding to C or H. The density is an input. So fast a quench leaves far more dangling bonds than a real film has, and the composition may really crystallise or unmix. VASP then calculated the cells in r²SCAN+rVV10 at one k-point, without spin. A cell counts as relaxed if no force is over 0.15 eV/Å. A learned potential proposes how the ions follow a strain or a field, and directions in which it slides are pinned. That can leave one cell's modulus a fifth too high. The moduli are Voigt's averages, an upper bound. Neighbours are counted within 0.4 Å of the sum of their covalent radii but not across four-membered rings, and their means are over the atoms other than hydrogen. The mean bond length averages each kind of bond's median, and leaves out bonds to hydrogen. The formation energy is from the elements' crystals and molecules, whose runs had their own cutoff and k-meshes, with no correction. The electrons' responses are plain r²SCAN's. The spectrum is of independent electrons on a finer mesh, with the empty bands raised by HSE06's shift. The index is at 633 nm, from ε∞ in a finite field, with that spectrum's dispersion. A defect's absorption can pull a cell's index below √ε∞.", "check_against_measurements": {"summary": "Against measurements on deposited films, at their measured densities, this method's mean error, and its root-mean-square error in a change, were: Young's modulus 15% high and 31% (9 cases, and 4 with no value); index 31% high and 76% (10 cases, and 7 with no value); dielectric constant κ 4% low and 23% (13 cases, and 1 with no value). Over amorphous materials of all sorts, they were 1% high and 2% for 50 bond lengths, and 1% high and 13% for 53 coordination numbers. The index did no better than predicting no change. No formation energy or thermal conductivity was compared.", "properties": {"Young's modulus": {"bar": "missed, with an error in a change of 31%, against a bar of 22% and 143% for predicting no change", "least_change_taken_as_resolved": "37%"}, "dielectric constant κ": {"bar": "missed, with an error in a change of 23%, against a bar of 15% and 40% for predicting no change", "least_change_taken_as_resolved": "27%"}, "mean bond length": {"bar": "missed, with an error in a change of 2.7% among films, against a bar of 2% and 22% for predicting no change", "least_change_taken_as_resolved": "4%"}, "mean coordination number": {"bar": "missed, with an error in a change of 13% (15% among films), against a bar of 10% and 69% for predicting no change", "least_change_taken_as_resolved": "17%"}}, "failed": {"refractive index": "an error in a change of 76%, against a bar of 3.5% and 18% for predicting no change"}}, "atoms_in_the_cell": {"C": 25, "O": 8, "Si": 67}, "density_g_per_cm3": 2.517, "youngs_modulus_gpa": 162.954, "mean_coordination": 3.8, "mean_bond_length_angstrom": 2.082, "formation_energy_ev_per_atom": -0.083, "pressure_gpa": -3.673, "bulk_modulus_gpa": 91.872, "shear_modulus_gpa": 67.65, "hse06_gap_between_levels_at_gamma_ev": 0.458, "failures": ["It gave no response to a field. Its gap in r²SCAN is under 0.25 eV, which is too narrow for a finite field."], "structure_from_the_learned_potential": {"cubic_cell_side_angstrom": 11.508, "positions_angstrom": {"C": [[7.14, 5.481, 5.537], [10.855, 7.731, 3.255], [5.722, 3.505, 7.121], [1.78, 5.248, 11.319], [1.723, 10.866, 1.88], [3.769, 4.029, 9.431], [4.786, 9.174, 7.716], [0.723, 3.472, 2.083], [5.775, 9.131, 4.35], [3.172, 7.416, 9.155], [7.171, 8.226, 6.551], [3.557, 10.494, 10.151], [2.86, 8.107, 0.468], [1.127, 6.532, 5.29], [5.62, 6.081, 8.177], [10.078, 10.227, 1.181], [3.727, 4.029, 1.924], [5.783, 8.462, 10.651], [11.247, 7.408, 0.287], [6.506, 11.474, 10.385], [4.612, 10.314, 1.513], [4.087, 7.073, 5.822], [5.801, 0.586, 3.88], [2.693, 8.402, 3.402], [8.377, 1.254, 2.34]], "O": [[3.019, 4.859, 6.962], [1.548, 6.199, 2.231], [5.035, 4.173, 4.445], [7.214, 2.851, 4.482], [4.487, 6.017, 11.123], [6.153, 2.84, 2.029], [7.433, 10.165, 2.394], [2.61, 4.526, 4.437]], "Si": [[9.4, 2.678, 6.765], [1.402, 6.892, 0.603], [3.736, 10.562, 8.315], [8.837, 0.499, 5.935], [6.828, 4.406, 8.496], [10.007, 6.006, 3.592], [3.29, 8.086, 7.324], [2.379, 2.694, 9.453], [9.478, 10.063, 10.886], [0.695, 3.882, 10.515], [11.199, 5.328, 5.548], [6.4, 6.18, 1.838], [1.214, 7.302, 3.567], [5.438, 3.606, 10.351], [2.916, 9.348, 1.857], [7.656, 6.231, 3.875], [0.288, 2.303, 3.524], [5.291, 10.24, 11.07], [8.858, 11.039, 2.376], [1.034, 0.011, 3.572], [6.486, 0.336, 5.701], [2.778, 10.755, 5.014], [6.306, 3.882, 5.381], [4.096, 8.381, 4.495], [0.067, 2.211, 0.689], [8.784, 2.757, 9.061], [10.106, 8.727, 4.701], [0.059, 3.003, 5.887], [3.385, 0.34, 1.55], [0.296, 9.943, 10.164], [9.771, 2.308, 2.213], [3.331, 0.827, 10.676], [10.09, 6.417, 7.722], [5.949, 9.629, 6.296], [9.279, 10.743, 7.86], [5.074, 7.754, 9.04], [5.44, 1.684, 7.374], [3.314, 0.778, 6.78], [0.169, 11.142, 8.126], [10.539, 4.44, 1.934], [10.255, 10.988, 4.297], [10.249, 4.695, 9.522], [4.407, 4.635, 7.822], [2.498, 8.886, 10.293], [0.146, 7.803, 6.344], [0.277, 11.155, 0.717], [8.249, 0.274, 9.868], [5.393, 4.063, 1.222], [8.294, 7.059, 0.744], [1.329, 1.74, 7.537], [5.476, 1.34, 9.807], [5.891, 10.42, 2.97], [2.775, 5.711, 5.586], [8.475, 4.951, 6.769], [3.977, 1.131, 3.736], [2.11, 4.551, 1.54], [3.741, 3.591, 3.663], [3.185, 5.665, 10.166], [7.61, 8.356, 4.727], [1.55, 9.666, 6.833], [8.449, 8.364, 7.967], [7.722, 8.351, 10.394], [10.264, 8.317, 1.536], [10.167, 5.916, 0.055], [6.02, 6.701, 6.48], [6.911, 1.908, 3.129], [4.781, 7.433, 0.434]]}}, "structure_relaxed_by_dft": {"cubic_cell_side_angstrom": 11.508, "positions_angstrom": {"C": [[7.203, 5.489, 5.543], [10.879, 7.777, 3.236], [5.727, 3.56, 7.096], [1.754, 5.256, 11.317], [1.708, 10.892, 1.906], [3.763, 4.006, 9.466], [4.856, 9.136, 7.768], [0.698, 3.491, 2.046], [5.778, 9.11, 4.365], [3.178, 7.402, 9.157], [7.21, 8.198, 6.545], [3.532, 10.462, 10.211], [2.841, 8.105, 0.501], [1.126, 6.535, 5.293], [5.659, 6.056, 8.219], [10.049, 10.237, 1.146], [3.721, 4.06, 1.966], [5.763, 8.423, 10.713], [11.224, 7.43, 0.252], [6.222, 11.279, 9.953], [4.609, 10.335, 1.547], [4.137, 7.033, 5.858], [5.8, 0.572, 3.914], [2.749, 8.439, 3.463], [8.347, 1.249, 2.316]], "O": [[2.979, 4.885, 7.04], [1.549, 6.225, 2.244], [5.069, 4.241, 4.414], [7.216, 2.856, 4.492], [4.474, 5.993, 11.142], [6.123, 2.813, 2.062], [7.419, 10.142, 2.396], [2.623, 4.506, 4.517]], "Si": [[9.44, 2.651, 6.707], [1.375, 6.896, 0.6], [4.503, 10.707, 8.662], [8.833, 0.482, 5.923], [6.808, 4.43, 8.537], [10.043, 6.023, 3.549], [3.305, 8.157, 7.355], [2.351, 2.687, 9.498], [9.423, 10.07, 10.853], [0.662, 3.888, 10.513], [11.216, 5.298, 5.503], [6.41, 6.151, 1.851], [1.234, 7.323, 3.579], [5.44, 3.62, 10.395], [2.917, 9.368, 1.887], [7.695, 6.215, 3.857], [0.199, 2.367, 3.482], [5.189, 10.173, 11.158], [8.832, 11.032, 2.332], [0.92, 0.115, 3.53], [6.483, 0.313, 5.724], [2.58, 11.109, 5.092], [6.323, 3.92, 5.369], [4.225, 8.132, 4.389], [0.025, 2.201, 0.67], [8.77, 2.829, 8.99], [10.068, 8.771, 4.646], [0.11, 2.968, 5.882], [3.373, 0.382, 1.57], [0.296, 9.935, 10.16], [9.718, 2.336, 2.126], [3.283, 0.811, 10.683], [10.112, 6.411, 7.702], [5.976, 9.578, 6.314], [9.33, 10.685, 7.808], [5.087, 7.697, 9.084], [5.442, 1.757, 7.334], [3.422, 0.687, 7.019], [0.231, 11.092, 8.106], [10.516, 4.465, 1.893], [10.228, 11.015, 4.267], [10.249, 4.726, 9.499], [4.389, 4.62, 7.85], [2.507, 8.868, 10.298], [0.075, 7.826, 6.276], [0.274, 11.174, 0.688], [8.128, 0.148, 9.681], [5.383, 4.046, 1.257], [8.293, 7.058, 0.752], [1.374, 1.698, 7.576], [5.408, 1.421, 9.714], [5.878, 10.419, 2.991], [2.767, 5.716, 5.645], [8.546, 4.909, 6.732], [3.989, 1.148, 3.748], [2.105, 4.555, 1.526], [3.752, 3.618, 3.698], [3.163, 5.661, 10.173], [7.631, 8.34, 4.711], [1.499, 9.595, 6.709], [8.464, 8.308, 7.976], [7.703, 8.352, 10.407], [10.254, 8.332, 1.517], [10.152, 5.916, 0.039], [6.045, 6.675, 6.509], [6.905, 1.891, 3.158], [4.75, 7.394, 0.479]]}}, "run_times": ["melt and quenches on learned NEPs in LAMMPS, and an anneal on PET-MAD-S 1.6, 6 runs (100 atoms): 2,447 to 6,080 s each on 4 vCPUs (AMD EPYC, Intel Xeon).", "r²SCAN+rVV10 relaxation in VASP, 6 runs (100 atoms): 476 to 1,399 s each on 16 vCPUs (AMD EPYC).", "r²SCAN response to a field in VASP, 3 runs (100 atoms): 1,345 to 1,698 s each on 16 vCPUs (AMD EPYC, Intel Xeon).", "r²SCAN+rVV10 force constants in VASP, 3 runs (100 atoms): 456 to 840 s each on 16 vCPUs (Intel Xeon).", "r²SCAN+rVV10 elastic constants in VASP, 6 runs (100 atoms): 693 to 1,302 s each on 16 vCPUs (AMD EPYC, Intel Xeon).", "HSE06 levels in VASP, 4 runs (100 atoms): 109 to 190 s each on 16 vCPUs (AMD EPYC, Intel Xeon).", "r²SCAN optical spectrum in VASP, 4 runs (100 atoms): 446 to 565 s each on 16 vCPUs (AMD EPYC, Intel Xeon).", "r²SCAN response to a field in VASP (again, by damped steps, as the Born charges had missed their sum rule) (100 atoms): 5,309 s on 16 vCPUs (AMD EPYC).", "r²SCAN response to a field in VASP, with no result: 91 s on 16 vCPUs (Intel Xeon)."]}